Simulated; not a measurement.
{"formula": "BaCa2MgSi2O8", "space_group": "P-3", "property": "phonon spectrum", "method": {"name": "harmonic phonons by finite displacements in r²SCAN", "program": "The DFT code for the forces and phonopy 4.13 for the interpolation, with our own scripts for the force constants and sums", "known_error": "In our tests of r²SCAN on insulators without moments, the highest optical frequency at Γ, without any longitudinal shift, was typically 1.3% from the measured one (91 crystals) and the entropy at 298 K 1.2% (62), with nine in ten within about 6 and 4%, but one soft polar mode was 30% too low."}, "notes": ["The force constants are from frozen waves at 4 distinct wavevectors, on a superlattice that is at least 10 Å across.", "The LO–TO splitting is from Born charges and ε∞ found by perturbation theory with r²SCAN.", "The optical frequencies at Γ are without the shift of the longitudinal modes.", "The sums over the modes are given whether or not the crystal survives to each temperature, and leave out anharmonicity and thermal expansion.", "An instability between the calculated wavevectors could be missed, as could a weak one to a uniform strain.", "The Debye temperature is that of a Debye spectrum with the same mean frequency, and can lie far from the usual one, which rests on the sound waves.", "The dispersion's lines are in the reciprocal axes of the conventional cell, and run from Γ up to the wave that doubles the primitive cell. A point with * is interpolated, which is least sure for the lowest branches, and can make a real mode imaginary. At ζ = 0 the longitudinal modes have their shift for that direction.", "The remaining notes are on the crystal's structure and ground state.", "The gap in r²SCAN is typically 20 to 30% too narrow, by our tests."], "caution": "The crystal's structure or ground state is in some doubt; see the notes after the results.", "structure": {"cell": {"a": 5.425, "c": 6.8}, "sites": [["Ba", "1a", 0, 0, 0], ["Ca", "2d", "1/3", "2/3", 0.3407], ["Mg", "1b", 0, 0, 0.5], ["Si", "2d", "1/3", "2/3", 0.7727], ["O", "2d", "1/3", "2/3", 0.0085], ["O", "6g", 0.1163, 0.3544, 0.6752]], "relaxed_in": "r²SCAN", "starting_structure": "a measured one from the Crystallography Open Database"}, "values": {"has_imaginary_modes": false, "highest_frequency_cm-1": 1079, "optical_frequencies_at_gamma_cm-1": [89, 89, 140, 140, 161, 182, 188, 188, 215, 215, 219, 219, 226, 238, 238, 238, 261, 309, 335, 335, 373, 384, 384, 401, 401, 512, 514, 514, 521, 521, 562, 862, 862, 866, 876, 882, 882, 997, 1006], "highest_longitudinal_frequency_at_gamma_cm-1": 1078, "frequencies_at_zone_boundary_cm-1": {"L": [49, 83, 101, 103, 138, 147, 167, 172, 183, 186, 203, 212, 218, 226, 241, 249, 254, 272, 275, 287, 300, 332, 338, 351, 376, 392, 400, 451, 497, 512, 512, 527, 540, 552, 862, 864, 866, 889, 900, 940, 1008, 1009], "M": [55, 84, 89, 103, 124, 125, 148, 161, 166, 190, 199, 215, 216, 218, 246, 249, 261, 262, 281, 288, 302, 323, 343, 351, 364, 392, 417, 417, 500, 528, 528, 535, 546, 567, 860, 864, 866, 887, 895, 973, 988, 990], "A": [56, 56, 106, 106, 134, 134, 137, 161, 161, 204, 209, 215, 215, 230, 230, 230, 242, 242, 244, 270, 329, 344, 344, 383, 383, 391, 391, 413, 511, 511, 525, 525, 528, 565, 861, 861, 876, 878, 883, 883, 1005, 1079]}, "dispersion_cm-1": {"(ζ, 0, 0)": {"ζ = 0": [0, 0, 0, 89, 104, 140, 140, 161, 182, 188, 190, 215, 219, 219, 226, 238, 238, 238, 261, 281, 309, 335, 361, 373, 384, 401, 401, 420, 512, 514, 521, 521, 548, 562, 862, 862, 866, 876, 882, 967, 997, 1006], "ζ = 1/4*": [50, 69, 85, 95, 110, 140, 153, 160, 179, 190, 197, 206, 213, 218, 223, 233, 240, 248, 274, 291, 303, 342, 353, 366, 376, 395, 406, 413, 504, 515, 530, 536, 546, 563, 860, 863, 870, 879, 888, 970, 993, 998], "ζ = 1/2": [55, 84, 89, 103, 124, 125, 148, 161, 166, 190, 199, 215, 216, 218, 246, 249, 261, 262, 281, 288, 302, 323, 343, 351, 364, 392, 417, 417, 500, 528, 528, 535, 546, 567, 860, 864, 866, 887, 895, 973, 988, 990]}, "(ζ, ζ, 0)": {"ζ = 0": [0, 0, 0, 89, 104, 140, 140, 161, 182, 188, 190, 215, 219, 219, 226, 238, 238, 238, 261, 281, 309, 335, 361, 373, 384, 401, 401, 420, 512, 514, 521, 521, 548, 562, 862, 862, 866, 876, 882, 967, 997, 1006], "ζ = 1/3*": [76, 76, 94, 113, 113, 125, 160, 160, 168, 173, 212, 212, 232, 236, 236, 256, 258, 258, 273, 290, 290, 307, 351, 351, 387, 390, 390, 429, 509, 522, 522, 534, 558, 558, 863, 863, 884, 884, 887, 970, 988, 988], "ζ = 1/2": [55, 84, 89, 103, 124, 125, 148, 161, 166, 190, 199, 215, 216, 218, 246, 249, 261, 262, 281, 288, 302, 323, 343, 351, 364, 392, 417, 417, 500, 528, 528, 535, 546, 567, 860, 864, 866, 887, 895, 973, 988, 990]}, "(0, 0, ζ)": {"ζ = 0": [0, 0, 0, 89, 89, 140, 140, 166, 182, 188, 188, 215, 215, 219, 219, 226, 238, 238, 258, 297, 309, 335, 335, 384, 384, 401, 401, 452, 514, 514, 521, 521, 545, 562, 862, 862, 870, 876, 882, 882, 1006, 1078], "ζ = 1/4*": [44, 44, 89, 89, 91, 143, 143, 172, 172, 175, 211, 215, 215, 226, 228, 228, 239, 239, 261, 263, 326, 339, 339, 383, 383, 397, 397, 434, 513, 513, 523, 523, 536, 564, 862, 862, 872, 878, 883, 883, 1005, 1078], "ζ = 1/2": [56, 56, 106, 106, 134, 134, 137, 161, 161, 204, 209, 215, 215, 230, 230, 230, 242, 242, 244, 270, 329, 344, 344, 383, 383, 391, 391, 413, 511, 511, 525, 525, 528, 565, 861, 861, 876, 878, 883, 883, 1005, 1079]}}, "density_of_states": {"bin_width_cm-1": 100, "percent_of_modes": [7, 19, 23, 14, 5, 14, 0, 0, 12, 5, 2]}, "mean_frequency_cm-1": 408, "mean_frequency_by_element_cm-1": {"Ba": 103, "Ca": 211, "Mg": 338, "Si": 595, "O": 457}, "debye_temperature_of_the_mean_frequency_K": 782, "widest_gap_cm-1": 292, "branch_groups": [{"branches": 28, "range_cm-1": [0, 452], "kinetic_energy_percent": {"O": 51, "Ca": 21, "Ba": 11, "Mg": 10}}, {"branches": 6, "range_cm-1": [495, 567], "kinetic_energy_percent": {"O": 71, "Si": 24}}, {"branches": 6, "range_cm-1": [859, 973], "kinetic_energy_percent": {"O": 73, "Si": 27}}, {"branches": 2, "range_cm-1": [987, 1079], "kinetic_energy_percent": {"O": 56, "Si": 44}}], "zero_point_energy_meV_per_atom": 75.8, "vibrational_free_energy_meV_per_atom": {"50 K": 76, "100 K": 74, "200 K": 65, "298 K": 50, "600 K": -33, "1000 K": -197}, "vibrational_entropy_J_per_K_mol_atoms": {"50 K": 1.2, "100 K": 4.6, "200 K": 12.2, "298 K": 18.7, "600 K": 33.0, "1000 K": 44.9}, "isochoric_heat_capacity_J_per_K_mol_atoms": {"50 K": 2.7, "100 K": 7.7, "200 K": 14.4, "298 K": 18.0, "600 K": 22.5, "1000 K": 24.0}, "isochoric_specific_heat_at_298_K_J_per_g_K": 0.592, "mean_on_site_force_constant_N_per_m": {"Ba": 113, "Ca": 126, "Mg": 177, "Si": 746, "O": 269}, "rms_displacement_along_one_axis_at_298_K_Å": {"Ba": 0.089, "Ca": 0.086, "Mg": 0.071, "Si": 0.063, "O": 0.092}, "rms_displacement_along_one_axis_at_0_K_Å": {"Ba": 0.038, "Ca": 0.049, "Mg": 0.048, "Si": 0.04, "O": 0.059}, "rms_displacement_by_axis_at_298_K_Å": {"Ba": {"c": 0.063, "perpendicular to c": 0.1}, "Ca": {"c": 0.074, "perpendicular to c": 0.091}, "Mg": {"c": 0.069, "perpendicular to c": 0.071}, "Si": {"c": 0.058, "perpendicular to c": 0.066}, "O": {"c": 0.084, "perpendicular to c": 0.095}}}, "ground_state": {"method": "r²SCAN", "program": "dft", "energy_above_hull_meV_per_atom": 0, "magnetic_order": "none"}, "notes_on_the_results": {"notes": ["The zone's boundary is listed only where a wave doubles the cell. The softest mode there has 62% of its kinetic energy on Ba and 25% on O, and moves the atoms mostly perpendicular to c.", "The remaining notes are on the crystal's structure and ground state.", "Learned potentials relaxed some other structures of this formula and put them higher, and DFT didn't calculate them, so one may still be lower."]}, "run_times": {"this_property": ["r²SCAN single point, 19 runs (14 atoms, 72 k-points): 11 to 20 s each on 4 vCPUs (AMD EPYC), summing to 5.5 min.", "r²SCAN single point, 52 runs (28 atoms, 36 k-points): 10 to 20 s each on 16 vCPUs, summing to 10 min.", "r²SCAN DFPT permittivity and Born charges with their ground state (14 atoms, 72 k-points, further k-points of its own for the field's response): 7 s on 16 vCPUs (AMD EPYC).", "phonopy, phonon spectrum and thermal properties from given force constants (14 atoms): 6 s on 4 vCPUs (AMD EPYC).", "phonopy, phonon density of states from given force constants (14 atoms): 4 s on 4 vCPUs (AMD EPYC).", "phonopy, phonon dispersion from given force constants (14 atoms): 2 s on 4 vCPUs (AMD EPYC).", "Together these used 3.2 vCPU-hours."]}}